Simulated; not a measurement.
{"formula": "Ca3Cr2Si3O12", "space_group": "Ia-3d", "property": "the elastic constants, and the bulk, shear and Young's moduli", "method": {"name": "small strains, starting from the crystal as relaxed in revPBE+D3", "program": "our DFT code", "run_in": "revPBE+D3", "as_run": ["Our DFT code strained the relaxed crystal, in revPBE+D3."], "in_general": "The cell is strained slightly along each independent direction, its atoms are relaxed, and the elastic constants are read from the stresses, in the ground state's own method and magnetic order. The moduli are Hill's means for a dense polycrystal at 0 K. They say how a perfect crystal gives at first, and nothing of when it yields or breaks. Our DFT code, VASP or ABINIT gives the forces and stresses, and our own scripts fit the constants to them. Outside our DFT code they also relax the atoms, and they correct VASP's stress for its cutoff."}, "notes": ["Our DFT code strained the relaxed crystal, in revPBE+D3."], "structure": {"cell": {"a": 12.025}, "sites": [["Ca", "24c", 0.125, 0, 0.25], ["Cr", "16a", 0, 0, 0], ["Si", "24d", 0.375, 0, 0.25], ["O", "96h", 0.0389, 0.0487, 0.6543]], "relaxed_in": "revPBE+D3", "starting_structure": "a measured one from the Crystallography Open Database"}, "values": {"bulk_modulus_in_GPa": 149, "shear_modulus_in_GPa": 88, "Young's_modulus_in_GPa": 220}, "notes_on_the_results": {"notes": ["Elastic constants in GPa (atoms relaxed under strains of about 1%): C₁₁ = 286, C₁₂ = 80.5, C₄₄ = 78.8.", "A polycrystal, by Hill's mean: bulk modulus 149 GPa, shear modulus 87.6 GPa, Young's modulus 220 GPa, Poisson's ratio 0.25."]}, "run_times": {"this_calculation": ["Our DFT code, revPBE+D3 relaxation in a fixed cell for the elastic constants, 3 runs (80 atoms, 3×3×3 k-mesh, spin-polarised): from 27 s (3 steps) to 95 s (5 steps) on 16 vCPUs (AMD EPYC), summing to 3.4 min."]}}